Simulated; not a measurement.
{"formula": "SrSiO3", "space_group": "Pm-3m", "property": "dielectric response", "method": {"name": "r²SCAN perturbation theory, at 0 K", "program": "dft", "known_error": "In our tests against measurements, in r²SCAN, electronic permittivities of main-group and closed-shell compounds were typically 4% too high (65 crystals), and static ones from 20 to 40 were 16% off (20, mostly measured at room temperature)."}, "notes": ["The indices and the reflectance, at normal incidence, hold well below the gap and above the vibrations, and the polarisability is by Clausius and Mossotti's relation.", "Tensors have x along a and y in the plane of a and b, and a Born tensor is that of the atom at its site's listed position, with a row for each direction of the field.", "The listed frequencies are harmonic, at Γ and transverse, with each degenerate set given once. Stability away from Γ wasn't calculated.", "The remaining notes are on the crystal's structure and ground state.", "The gap in r²SCAN is typically 20 to 30% too narrow, by our tests."], "caution": "The crystal's structure or ground state is in some doubt; see the notes after the results.", "structure": {"cell": {"a": 3.658}, "sites": [["Sr", "1a", 0, 0, 0], ["Si", "1b", 0.5, 0.5, 0.5], ["O", "3c", 0, 0.5, 0.5]], "relaxed_in": "r²SCAN", "starting_structure": "a calculated one from the Materials Project"}, "values": {"static_permittivity": 20.6, "electronic_permittivity": 3.67, "ionic_permittivity": 16.9, "refractive_index": 1.92, "principal_refractive_indices": [1.916, 1.916, 1.916], "birefringence": 0.0, "reflectance_below_the_gap": 0.099, "electronic_polarisability_Å3_per_formula_unit": 5.5, "static_permittivity_tensor": [[20.6, 0, 0], [0, 20.6, 0], [0, 0, 20.6]], "electronic_permittivity_tensor": [[3.67, 0, 0], [0, 3.67, 0], [0, 0, 3.67]], "born_charges_e": [{"site": "Sr", "mean": 2.59}, {"site": "Si", "mean": 4.25}, {"site": "O", "mean": -2.28, "tensor": [[-3.15, 0, 0], [0, -1.85, 0], [0, 0, -1.85]]}], "infrared_active_frequencies_cm-1": [255, 342, 634], "permittivity_that_each_adds": [4.54, 12.3, 0.13], "other_optical_frequencies_cm-1": [399], "highest_polar_longitudinal_frequency_cm-1": 783}, "measured": ["Measured on SrSiO3 (monoclinic): refractive index 1.637 (at 589 nm, larger of two listed indices).", "Measured on SrSiO3 (monoclinic): refractive index 1.599 (at 589 nm, smaller of two listed indices).", "Measured on SrSiO3 (C2/c): static permittivity 7 (approximate value)."], "ground_state": {"method": "r²SCAN", "program": "dft", "energy_above_hull_meV_per_atom": 278, "magnetic_order": "none"}, "notes_on_the_results": {"notes": ["Of the 16.9 that the ions add to the mean permittivity, 12.3 comes from the vibration at 342 cm⁻¹ (kinetic energy 70% Si and 30% O) and 4.54 from that at 255 cm⁻¹ (46% Sr, 41% O and 13% Si). The polar vibrations' mean frequency, weighted by what each adds and taken over inverse squares, is 311 cm⁻¹.", "The lowest optical vibration's kinetic energy is 46% Sr, 41% O and 13% Si, and the highest one's 100% O.", "The structure's symmetry forbids piezoelectricity.", "The remaining notes are on the crystal's structure and ground state.", "The crystal lies 278 meV per atom above another structure of this formula, a measured one (COD 2006166) in space group C2/c."]}, "run_times": {"this_property": ["r²SCAN DFPT Γ-point phonons, permittivity and Born charges with their ground state (5 atoms, 256 k-points, further k-points of its own for the field's response): 11 s on 4 vCPUs (AMD EPYC)."]}}